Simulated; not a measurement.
{"formula": "Ba3Ru2O7", "space_group": "I4/mmm", "property": "relaxed structure and formation energy", "method": {"name": "r²SCAN", "program": "dft", "known_error": "On oxides and halides in our tests, it missed measured formation enthalpies by 0.07 eV per atom and volumes by 1% on average. Its competing phases and elements may have used any of our builds. Put on one zero, their energies agreed within 0.13 meV per atom in nine of ten, but about one magnetic run in fifty ended in another state."}, "notes": ["A learned potential took the relaxation's first steps, and DFT finished it. No distortion of lower symmetry was looked for, except any that an order of spins or orbitals brings, so the crystal may be unstable against one.", "The hull is built from a list of measured and predicted phases of these elements, in the same method. Most of those were relaxed by a learned potential and then loosely by DFT, which in a few left the potential's cell as it was.", "In our tests the cohesive energies of 22 transition metals missed by 0.4 eV per atom on average, and a compound carries its elements' errors in proportion.", "The states at the Fermi level are averaged over about 0.1 eV.", "A label such as Ba1 counts that element's sites, in the structure's order.", "The formation energy is relative to bcc Ba, hcp Ru and O₂ molecules.", "Our list of phases has no other structure of this formula, so none was compared.", "Without a U, r²SCAN can turn an insulating oxide or halide with moments into a metal.", "The calculation leaves out spin–orbit coupling, which is strong on Ru, and can change or remove the moments, and with them the order and any gap.", "r²SCAN can give a metal moments that are too large, or that the real one lacks, and can choose the wrong order."], "caution": "Some of these results are doubtful; see the notes after them.", "structure": {"cell": {"a": 4.032, "c": 21.226}, "sites": [["Ba", "2a", 0, 0, 0], ["Ba", "4e", 0, 0, 0.1833], ["Ru", "4e", 0, 0, 0.4051], ["O", "2b", 0, 0, 0.5], ["O", "4e", 0, 0, 0.3112], ["O", "8g", 0, 0.5, 0.095]], "relaxed_in": "r²SCAN", "before_relaxation": {"source": "a calculated one, made by putting other elements into a structure from the Materials Project or the Crystallography Open Database and relaxing it with the learned potential PET-OMat", "space_group": "I4/mmm", "cell": {"a": 4.06, "c": 21.533}, "sites": [["Ba", "2a", 0, 0, 0], ["Ba", "4e", 0, 0, 0.1833], ["Ru", "4e", 0, 0, 0.4049], ["O", "2b", 0, 0, 0.5], ["O", "4e", 0, 0, 0.311], ["O", "8g", 0, 0.5, 0.095]]}}, "values": {"formation_energy_eV_per_atom": -2.193, "energy_above_hull_meV_per_atom": 10, "cohesive_energy_eV_per_atom": 5.41, "band_gap_eV": 0.0, "states_at_fermi_level_per_eV_per_atom": 0.17, "unenhanced_sommerfeld_coefficient_mJ_per_K2_per_mol_of_atoms": 0.4, "density_g_per_cm3": 6.99, "volume_Å3_per_atom": 14.38, "magnetic_order": "ferromagnetic", "kind_of_order_is_decided_in_this_method": false, "net_moment_μB_per_formula_unit": 4.14, "dimensions_of_bonding": 3, "is_polar": false, "nearest_neighbours_Å": {"Ru–O": 1.99, "Ba–O": 2.72}, "neighbours": {"Ba1": "12 O at 2.85 Å [BaO₁₂ cuboctahedron]", "Ba2": "9 O (1 at 2.72, 4 at 2.75 and 4 at 2.85 Å)", "Ru": "6 O (1 at 1.99, 1 at 2.01 and 4 at 2.02 Å) [RuO₆ octahedron]", "O1": "2 Ru at 2.01 Å (180° apart) and 4 Ba at 2.85 Å", "O2": "1 Ru at 1.99 Å and 5 Ba (1 at 2.72 and 4 at 2.85 Å)", "O3": "2 Ru at 2.02 Å (180° apart) and 4 Ba (2 at 2.75 and 2 at 2.85 Å)"}, "shortest_distances_of_other_pairs_Å": {"Ba–Ru": 3.41, "Ba–Ba": 3.89}, "lowest_mixture_of_other_formulas": [{"formula": "Ba4Ru3O10", "space_group": "Cmce", "share_of_atoms": 0.708, "formation_energy_eV_per_atom": -2.164, "structure_is_from": "the Materials Project"}, {"formula": "Ba2RuO4", "space_group": "I4/mmm", "share_of_atoms": 0.292, "formation_energy_eV_per_atom": -2.298, "structure_is_from": "the Materials Project"}], "energy_above_that_mixture_meV_per_atom": 10}, "notes_on_the_results": {"notes": ["Through its 12 O, Ba1 shares faces with 6 Ba and 8 Ru, and corners with 12 Ba. Through its 9 O, Ba2 shares faces with 5 Ba and 4 Ru, edges with 4 Ba, and corners with 8 Ba and 1 Ru. Through its 6 O, Ru shares faces with 8 Ba, and corners with 1 Ba and 5 Ru (Ru–O–Ru 180°).", "The relaxed crystal is itself among the listed phases, one built by analogy with a form of Sr₃Ru₂O₇.", "The magnetic order is undecided, since the lowest states are too close to rank with confidence.", "Its electrons could fill whole bands, but these overlap the next by at least 1.65 eV."]}, "run_times": {"relaxation_and_ground_state": ["r²SCAN single point, 14 runs: from 8 s (12 atoms, 144 k-points, light settings) to 71 s (24 atoms, 288 k-points, spin-polarised) on 4 vCPUs, summing to 7.0 min.", "r²SCAN single point (48 atoms, 128 k-points, spin-polarised, light settings): 49 s on 16 vCPUs (AMD EPYC).", "r²SCAN single point (48 atoms, 144 k-points, spin-polarised): 5 s on one H100 GPU.", "r²SCAN relaxation, 2 runs (12 atoms, spin-polarised): 27 s (256 k-points, 9 steps) and 89 s (576 k-points, 4 steps) on 4 vCPUs.", "r²SCAN relaxation, 2 runs (spin-polarised): 20 s (24 atoms, 288 k-points, 4 steps) and 2.0 min (48 atoms, 81 k-points, 8 steps) on 16 vCPUs (AMD EPYC).", "r²SCAN single point with band energies (12 atoms, 576 k-points, bands at 119 k-points, spin-polarised): 39 s on 4 vCPUs (AMD EPYC 9R45).", "Together these used 89 vCPU-minutes and 5 s of an H100."]}}